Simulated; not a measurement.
{"formula": "Ra2La2MnW2O12", "space_group": "R-3m", "property": "refractive index and optical absorption", "method": {"name": "r²SCAN+U by independent particles, moved to HSE06's gap, without excitons, local fields, phonons or spin–orbit coupling", "program": "dft", "known_error": "We have no test on magnets, and in our tests on 54 other crystals with direct gaps over 1.2 eV, it missed the refractive index measured below the gap by 3% on average."}, "notes": ["In a magnet one shift for all transitions is crude, and those within an ion's own shell, which colour many such crystals, are missing. If p, d or f levels of W form a band edge, spin–orbit coupling mixes them, which can brighten a weak or forbidden transition, though not one that parity forbids, and can shrink the spread between polarisations. r²SCAN+U misplaces the f levels of La, so the transitions from or to them are unreliable.", "The onsets share the error of HSE06's gap. In our tests on 44 magnetic insulators of 3d metals, HSE06 missed the measured gap, mostly an edge of absorption, by 0.7 eV on average, and was usually too wide.", "The remaining notes are on the crystal's structure and ground state.", "Nearly all the compounds of Ra from which the hull is built are copies of like elements' compounds, so a missing competing phase is likelier than usual.", "In our tests on oxides of divalent Mn or Ni, the gap in r²SCAN with a U was mostly too narrow, by up to 1.8 eV.", "r²SCAN+U can choose the wrong magnetic order, or give one to a crystal that really has none."], "caution": "Some of these results are doubtful; see the notes after them.", "values": {"refractive_index_at_long_wavelengths": 2.19, "electronic_permittivity": 4.78, "refractive_index_at_589_nm": 2.29, "refractive_index_at_589_nm_by_polarisation": {"across c": 2.32, "along c": 2.21}, "birefringence_at_long_wavelengths": 0.08, "birefringence_at_589_nm": 0.121, "abbe_number": null, "onset_of_direct_absorption_at_1_per_μm_eV": 2.73, "onset_above_band_gap_eV": 0.17, "onset_of_direct_absorption_at_10_per_μm_eV": 2.89, "direct_absorption_at_589_nm_per_μm": 0, "efficiency_of_an_ideal_solar_cell_0.5_μm_thick_by_direct_absorption_percent": 8.0}, "structure": {"cell": {"a": 5.767, "c": 27.847}, "sites": [["Ra", "6c", 0, 0, 0.1331], ["La", "6c", 0, 0, 0.2953], ["Mn", "3a", 0, 0, 0], ["W", "6c", 0, 0, 0.4182], ["O", "18h", 0.1508, 0.8492, 0.6289], ["O", "18h", 0.164, 0.836, 0.4491]], "relaxed_in": "r²SCAN+U (U = 1.7 eV on Mn and 3 eV on W)", "starting_structure": "a guess, made by putting other elements into another crystal's structure, with its cell estimated from like compounds, by learned potentials and a fit to DFT's volumes"}, "ground_state": {"method": "r²SCAN+U", "program": "dft", "energy_above_hull_meV_per_atom": 35, "magnetic_order": "antiferromagnetic"}, "notes_on_the_results": {"notes": ["Every transition is moved up by 0.77 eV, which makes the least direct gap 2.57 eV, as in HSE06. That is also its band gap, to within 0.02 eV.", "The transition across r²SCAN+U's least direct gap is forbidden or nearly so: its Kane energy 2|p|²/m is under 0.01 eV. The first transition at that point whose mean Kane energy is 1 eV or more lies 2.96 eV higher.", "Some polarisation reaches 1 per μm at 2.63 eV, and at 2.82 eV all of them do, a spread of 0.19 eV. By axis, it is first reached at 2.72 eV across c and 2.82 eV along c. In between, the strongest absorption falls back to 0.88 per μm, at 2.70 eV.", "Up to 10 eV, the mean ε₂, smoothed by 0.1 eV, has peaks of 2.0 at 3.0 eV, 0.21 at 3.8 eV, 7.1 at 6.2 eV and 4.9 at 9.4 eV.", "The mean index rises by 0.1362 from 656 to 486 nm, for an Abbe number of 9.4, which doesn't count, since the crystal absorbs at or near those wavelengths.", "Sunlight (AM1.5G) offers 5.5 mA/cm² above the band gap of 2.56 eV, of which a film 500 nm thick on a mirror, with no reflection at its front, absorbs 3.9. With only the radiative loss of a perfect absorber with that gap, a film's efficiency would be 8.0%.", "The order of its spins splits polarisations that the given structure makes alike, so the spread of the onsets is unsure, and the birefringence may owe something to that order."]}, "run_times": {"this_property": ["HSE06 single point with band energies (38 atoms, 9 k-points, bands at 3 k-points, spin-polarised): 45 s on 32 vCPUs (AMD EPYC).", "r²SCAN+U single point with independent-particle optics, 2 runs (38 atoms, 100 k-points, spin-polarised): 2.4 min (1 k-point for the optics, 152 empty bands) and 88 min (212 empty bands, k·p interpolation between the k-points) on 16 vCPUs (Intel Xeon).", "Together these used 25 vCPU-hours."]}}